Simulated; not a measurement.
{"formula": "Ca3Rh2Sb3", "space_group": "Cmcm", "property": "electric field gradients and quadrupole couplings", "method": {"name": "r²SCAN", "program": "dft", "known_error": "In our tests on 74 crystals, 83 quadrupole couplings of various elements lay typically 10% from the measured ones, and within 25% four times in five, though small ones can be far off."}, "notes": ["The gradients are for atoms at rest. Vzz is the tensor's principal value of largest size. A coupling is the size of eQVzz/h, for the isotope's tabulated quadrupole moment Q (Stone, IAEA, INDC(NDS)-0833, 2021). A site's number counts its element's sites in the structure's order.", "Spin–orbit coupling is left out, which can move the gradients at and beside Sb. In our tests it moved some heavy elements' by next to nothing, and Bi's in Bi₂Se₃ by over half."], "caution": "Some of these results are doubtful; see the notes after them.", "structure": {"cell": {"a": 4.577, "b": 11.068, "c": 15.054}, "sites": [["Ca", "4c", 0, 0.1418, 0.25], ["Ca", "8f", 0, 0.4207, 0.1106], ["Rh", "8f", 0, 0.2922, 0.5991], ["Sb", "4c", 0, 0.8409, 0.25], ["Sb", "8f", 0, 0.1322, 0.0371]], "relaxed_in": "r²SCAN", "starting_structure": "a calculated one from the Open Quantum Materials Database"}, "values": {"sites": {"Ca1": {"Vzz_1e21_V_per_m2": 1.38, "asymmetry": 0.77, "isotope": "43Ca", "quadrupole_coupling_size_MHz": 1.37, "highest_NQR_line_MHz": 0.274}, "Ca2": {"Vzz_1e21_V_per_m2": -1.25, "asymmetry": 0.4, "isotope": "43Ca", "quadrupole_coupling_size_MHz": 1.23, "highest_NQR_line_MHz": 0.26}, "Rh": {"Vzz_1e21_V_per_m2": 5.93, "asymmetry": 0.02}, "Sb1": {"Vzz_1e21_V_per_m2": 7.79, "asymmetry": 0.59, "Vzz_axis": "along c", "isotope": "121Sb", "quadrupole_coupling_size_MHz": 102, "highest_NQR_line_MHz": 28.9}, "Sb2": {"Vzz_1e21_V_per_m2": 22.6, "asymmetry": 0.42, "Vzz_axis": "along b", "isotope": "121Sb", "quadrupole_coupling_size_MHz": 297, "highest_NQR_line_MHz": 86.4}}}, "ground_state": {"method": "r²SCAN", "program": "dft", "energy_above_hull_meV_per_atom": 33, "magnetic_order": "none"}, "notes_on_the_results": {"notes": ["By Löwdin's projections, Sb1's p orbital along the axis of Vzz holds 1.24 electrons, and the two across it 1.37 each on average; Sb2's p orbital along the axis of Vzz holds 1.04 electrons, and the two across it 1.26 each on average. These counts move charge from anions to cations, so they compare only between sites with like neighbours, and to about 0.03 electron. In our tests such counts followed large changes of a gradient, but not always those of about 10%.", "At Ca1, Ca2 and Rh, a coarser mesh of k-points may change the gradient by up to a quarter, or by 0.04 × 10²¹ V/m² where it is small."]}, "run_times": {"this_property": ["r²SCAN single point with electric field gradients, 2 runs (16 atoms): 12 s (480 k-points) and 15 s (288 k-points) on 16 vCPUs (AMD EPYC).", "r²SCAN single point (16 atoms, 288 k-points): 31 s on 16 vCPUs (AMD EPYC).", "Together these used 15 vCPU-minutes."]}}